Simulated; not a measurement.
{"formula": "Sr3Sc(BO3)3", "space_group": "R-3", "property": "band gap", "method": {"name": "HSE06, without phonons or spin–orbit coupling, but for the values that name the coupling", "program": "dft"}, "notes": ["HSE06's band edges were sought on its k-mesh, at points where the ground state's bands lie at or near their edges, and where its own levels pointed to a narrower gap. So a place that symmetry doesn't fix is usually taken from those bands, and is only rough.", "Coordinates of k are in the reciprocal axes of the conventional cell."], "structure": {"cell": {"a": 12.121, "c": 9.193}, "sites": [["Sr", "18f", 0.0404, 0.4709, 0.3088], ["Sc", "3a", 0, 0, 0], ["Sc", "3b", 0, 0, 0.5], ["B", "18f", 0.0569, 0.1931, 0.2334], ["O", "18f", 0.0057, 0.2644, 0.1859], ["O", "18f", 0.0339, 0.8789, 0.1394], ["O", "18f", 0.0528, 0.1645, 0.3799]], "relaxed_in": "r²SCAN", "starting_structure": "a measured one from the Crystallography Open Database"}, "values": {"band_gap_eV": 6.67, "gap_type": "indirect", "valence_top_at": "near k = (0.67, −0.56, 0.17)", "conduction_bottom_at": "Γ", "least_direct_gap_eV": 6.73, "least_direct_gap_at": "Γ", "band_gap_with_spin_orbit_eV": 6.67}, "ground_state": {"method": "r²SCAN", "program": "dft", "energy_above_hull_meV_per_atom": 0, "band_gap_eV": 5.3, "magnetic_order": "none"}, "notes_on_the_results": {"notes": ["Spin–orbit coupling doesn't change the gap in r²SCAN on this structure, and so is taken not to change HSE06's."], "on_the_method": {"known_error": "In our tests on 19 crystals other than halides to which it gave over 6 eV, HSE06 missed the measured gap, mostly an edge of absorption, by 0.65 eV on average, and was usually too narrow."}}, "run_times": {"this_property": ["HSE06 single point with band energies (32 atoms, 3×3×3 k-mesh, bands at 4 k-points): 3.3 min on 16 vCPUs (Intel Xeon).", "r²SCAN+SOC single point with band energies (32 atoms, 3×3×3 k-mesh, with a search for the band edges): 11 min on 16 vCPUs (AMD EPYC).", "Together these used 3.8 vCPU-hours.", "Of these, the runs added for a study of the band edges with spin–orbit coupling used 3.0 vCPU-hours."]}}